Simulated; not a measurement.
{"formula": "Pt4Zn4Ga3", "space_group": "Immm", "property": "Bader charges", "method": {"name": "r²SCAN, with Bader's analysis of the density", "program": "our DFT code", "known_error": "In our tests on over 100 crystals, our DFT code's and VASP's mean charges of an element differed by 0.01 e in the median, and by about 0.3 e at most, in perchlorates, where our DFT code's match a calculation with all the electrons."}, "notes": ["A Bader charge is not an oxidation state: in a salt it's usually smaller, and in an alloy it also counts how the atoms share the space.", "Our own script averages the atoms' charges, and gives any maximum of the density on a bond between two like atoms of a non-metal or metalloid to those atoms.", "Electrons between the atoms, as in an electride, count as an atom's unless the density has a maximum there.", "The values leave out spin–orbit coupling."], "values": {"mean_charges_e": {"Pt": -1.01, "Zn": 0.48, "Ga": 0.7}, "mean_basin_volumes_Å3": {"Pt": 20.3, "Zn": 13.2, "Ga": 12.4}}, "structure": {"cell": {"a": 2.798, "b": 7.948, "c": 15.376}, "sites": [["Pt", "4g", 0, 0.2321, 0], ["Pt", "4i", 0, 0, 0.2287], ["Zn", "8l", 0, 0.3142, 0.1659], ["Ga", "2c", 0.5, 0.5, 0], ["Ga", "4j", 0.5, 0, 0.0896]], "relaxed_in": "r²SCAN", "starting_structure": "a calculated one from the Alexandria database"}, "ground_state": {"method": "r²SCAN", "program": "our DFT code", "energy_above_hull_meV_per_atom": 116, "magnetic_order": "none"}, "run_times": {"this_property": ["Our DFT code, r²SCAN single point with Bader charges (11 atoms, 648 k-points): 14 s on 16 vCPUs (AMD EPYC)."]}}